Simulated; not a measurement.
{"reaction": "Al(NH2)(NMe2)2 → Al(NH2)(NMe2) + NMe2", "what": "Loss of NMe2 from amidobis(dimethylamido)aluminium as a radical, in the gas", "ligands": {"NH2": "amido", "NMe2": "dimethylamido"}, "about": "Each species is calculated as one uncharged molecule in vacuum, in its lowest form found, whatever its form in a real solid, liquid or vapour. Molecules are chosen to fill series, and some have never been made.", "series": ["Loss of NMe2 from M(NH2)(NMe2)2 as a radical, in the gas", "Loss of X from Al(NH2)X2 as a radical, in the gas", "Loss of NMe2 from Al(NMe2)2Z as a radical, in the gas", "Loss of NMe2 from Al(NMe2)ₙ(NH2)₃₋ₙ as a radical, in the gas"], "method": {"program": "The DFT code, in Gaussian basis sets, with all electrons and scalar relativity (X2C).", "structures": "Shapes, conformers and spins were searched with the learned potential OrbMol-v2. The lowest few of each spin were then relaxed in PBE0-D3(BJ), which also gave the harmonic vibrations. That used x2c-TZVPPall on C and H, and the energies' basis on other atoms.", "energies": "Single points on those structures, each with a search for lower electronic states, in x2c-TZVPPall (quadruple zeta from K on) with added diffuse functions, and with no counterpoise correction. Open shells are unrestricted, and so is a singlet where that lowers it. Each species has the spin that is lowest in ωB97M-V, which is the main method. ωB97M(2) is a double hybrid.", "CCSD(T)": "On restricted Hartree–Fock orbitals, in x2c-TZVPPall, plus MP2's change on going to x2c-QZVPPall with added diffuse functions. Hf to Hg instead have cc-pwCVTZ-PP and cc-pwCVQZ-PP, with core potentials. The valence is correlated, with any shells just under it, and the rest is frozen. It isn't extrapolated to a complete basis.", "thermal_terms": "An ideal gas at 1 bar, of rigid rotors with PBE0-D3(BJ)'s unscaled harmonic vibrations. The entropy of modes under about 100 cm⁻¹ is damped by Grimme's formula. Only one conformer counts, so entropies and free energies of floppy molecules are rough. All the methods share these terms, and the spin–orbit shift.", "charges_and_bond_orders": "Intrinsic charges and spin populations come from the DFT code's own form of intrinsic atomic orbitals, and bond orders are Wiberg–Mayer indices in similar orbitals.", "spin_orbit_coupling": "Only degenerate radicals' first-order lowering is counted, from their PBE0 orbitals, or for a free atom from the DFT code's built-in PBE atom."}, "check_against_measurements": "This reaction counts as unchecked, as the check had too few cases like it. On 36 measured main-group bond enthalpies (nearly all to H, halogens or alkyls, and none of them to Ga or In), ωB97M-V is off by a mean of 10 kJ/mol (3.1%), and passes the marks that were set beforehand.", "check_of_the_search": "Of 139 random reactions that were searched again, with 2.5 times the effort and other random starts, 0 of 263 species and 2 of 32 saddles came out over 4 kJ/mol lower. The largest fall in a barrier was 41 kJ/mol (13%). The reaction enthalpies moved by a mean of 0.1 kJ/mol (0.04%). That leaves out 1 whose repeat hadn't ended.", "products_less_reactants": {"enthalpy_at_298_K_kJ_per_mol": {"ωB97M-V": 393.8, "PBE0-D3(BJ)": 361.1, "r²SCAN-D4": 351.4, "ωB97M(2)": 386.1, "CCSD(T)": 386.5}, "agreement": "The 5 values agree on its sign. They span 42 kJ/mol, or 11% of ωB97M-V's.", "its_parts_kJ_per_mol": {"ωB97M-V electronic energy": 407.0, "spin–orbit shift": 0.0, "PBE0-D3(BJ) zero-point energy": -16.2, "heating to 298 K": 3.0}, "PBE0-D3(BJ)_entropy_at_298_K_J_per_mol_K": 197, "ωB97M-V_Gibbs_energy_at_1_bar_kJ_per_mol": {"298 K": 335, "500 K": 295, "700 K": 256}, "D3(BJ)_dispersion's_part_of_PBE0's_value_kJ_per_mol": 11.7}, "the_broken_bond_in_PBE0-D3(BJ)": {"ligand": "NMe2", "distances_Å": {"Al–N": 1.776}, "bond_order": 0.84, "relaxed_force_constant_N_per_m": 377, "ligand's_intrinsic_charge_e": -0.41, "ligand's_Bader_charge_e": -0.81, "electronic_energy_to_part_the_unrelaxed_fragments_kJ_per_mol": 377, "their_relaxation_afterwards_kJ_per_mol": {"the rest": -3, "the ligand": -1}}, "ceilings_on_the_rate": {"method": "A rough ceiling, as no path was searched: the equilibrium constant, times the rate at which the two products would rejoin if every collision of hard spheres 5 Å across did so, and at most kT/h. A barrier to rejoining, a change of spin or the need to line up makes the real rate lower, perhaps by powers of ten. It's the forward rate alone, in the high-pressure limit, so a small molecule at a reactor's pressure can be far slower, and a surface far faster. The rates aren't checked against measurements, and an error of 10 kJ/mol changes one 8-fold at 300 °C. The methods share their entropies, whose error can be tenfold too, and isn't in the spread.", "200 °C": {"log10_of_the_rate_per_s": {"ωB97M-V": -23.3, "PBE0-D3(BJ)": -19.7, "r²SCAN-D4": -18.6, "ωB97M(2)": -22.5, "CCSD(T)": -22.5}, "spread_across_methods_in_powers_of_ten": 4.7, "in_ωB97M-V": {"set_by": "the products' parting", "ΔH_kJ_per_mol": 393, "log10_of_the_prefactor_of_exp(−ΔH/RT)_per_s": 20.0}}, "300 °C": {"log10_of_the_rate_per_s": {"ωB97M-V": -15.8, "PBE0-D3(BJ)": -12.8, "r²SCAN-D4": -11.9, "ωB97M(2)": -15.1, "CCSD(T)": -15.1}, "spread_across_methods_in_powers_of_ten": 3.9, "in_ωB97M-V": {"set_by": "the products' parting", "ΔH_kJ_per_mol": 392, "log10_of_the_prefactor_of_exp(−ΔH/RT)_per_s": 19.9}}, "400 °C": {"log10_of_the_rate_per_s": {"ωB97M-V": -10.5, "PBE0-D3(BJ)": -7.9, "r²SCAN-D4": -7.2, "ωB97M(2)": -9.9, "CCSD(T)": -9.9}, "spread_across_methods_in_powers_of_ten": 3.3, "in_ωB97M-V": {"set_by": "the products' parting", "ΔH_kJ_per_mol": 391, "log10_of_the_prefactor_of_exp(−ΔH/RT)_per_s": 19.8}}}, "species": [{"species": "Al(NH2)(NMe2)2", "name": "amidobis(dimethylamido)aluminium", "formula": "C4H14AlN3", "spin": "singlet", "starts_relaxed": {"by the learned potential": 32, "by DFT, until clearly higher": 1}, "in_PBE0-D3(BJ)": {"bonds_to_the_centre": [{"ligand": "NH2", "count": 1, "distances_Å": {"Al–N": 1.772}, "bond_order": 0.9, "relaxed_force_constant_N_per_m": 382, "ligand's_intrinsic_charge_e": -0.42}, {"ligand": "NMe2", "count": 2, "distances_Å": {"Al–N": 1.776}, "bond_order": 0.84, "relaxed_force_constant_N_per_m": 377, "ligand's_intrinsic_charge_e": -0.41}], "angles_degrees": {"N–Al–N": [119, 121]}, "centre's_charge_e": {"intrinsic": 1.23, "Bader": 2.44}, "dipole_moment_D": 0.39, "highest_filled_level_eV": -5.87, "orbital_gap_eV": 5.47, "zero_point_energy_kJ_per_mol": 499.7, "entropy_at_298_K_J_per_mol_K": 445, "strongest_harmonic_infrared_bands_[cm⁻¹,km/mol]": [[1031, 273], [1229, 156], [1321, 130], [2968, 455], [2996, 226]], "atoms_Å": "Al 0.000 0.000 0.000; N -1.048 0.384 -1.376; H -1.992 0.059 -1.491; H -0.788 0.960 -2.159; C -2.104 -0.423 1.850; N -0.722 -0.627 1.497; C -0.026 -1.426 2.471; H -2.611 0.194 1.105; H -2.204 0.085 2.820; H -2.652 -1.374 1.928; H -0.507 -2.406 2.608; H 1.005 -1.610 2.164; H 0.001 -0.942 3.458; C 2.646 0.463 0.968; N 1.753 0.248 -0.142; C 2.440 0.298 -1.407; H 3.167 1.428 0.885; H 2.101 0.468 1.914; H 3.420 -0.315 1.031; H 2.920 1.274 -1.575; H 1.749 0.121 -2.234; H 3.231 -0.464 -1.471"}}, {"species": "Al(NH2)(NMe2)", "name": "amido(dimethylamido)aluminium", "formula": "C2H8AlN2", "spin": "doublet", "⟨S²⟩_in_ωB97M-V": 0.751, "starts_relaxed": {"by the learned potential": 32, "by DFT, until clearly higher": 1}, "in_PBE0-D3(BJ)": {"bonds_to_the_centre": [{"ligand": "NH2", "count": 1, "distances_Å": {"Al–N": 1.779}, "bond_order": 0.96, "relaxed_force_constant_N_per_m": 364, "ligand's_intrinsic_charge_e": -0.41}, {"ligand": "NMe2", "count": 1, "distances_Å": {"Al–N": 1.784}, "bond_order": 0.9, "relaxed_force_constant_N_per_m": 360, "ligand's_intrinsic_charge_e": -0.39}], "angles_degrees": {"N–Al–N": [119]}, "centre's_charge_e": {"intrinsic": 0.81, "Bader": 1.64}, "centre's_intrinsic_spin_population": 0.9, "dipole_moment_D": 0.62, "highest_filled_level_eV": -5.54, "orbital_gap_eV": 3.53, "zero_point_energy_kJ_per_mol": 280.7, "entropy_at_298_K_J_per_mol_K": 363, "strongest_harmonic_infrared_bands_[cm⁻¹,km/mol]": [[803, 96], [1019, 125], [1225, 74], [2976, 209], [3007, 99]], "atoms_Å": "Al 0.000 0.000 0.000; N 1.776 -0.043 -0.088; H 2.364 0.578 -0.622; H 2.343 -0.710 0.407; C -0.243 2.228 -1.764; N -0.881 1.241 -0.930; C -2.317 1.370 -0.933; H -0.568 2.146 -2.811; H 0.843 2.115 -1.749; H -0.472 3.250 -1.431; H -2.775 0.610 -0.294; H -2.734 1.251 -1.942; H -2.638 2.353 -0.562"}}, {"species": "NMe2", "name": "dimethylaminyl radical", "formula": "C2H6N", "smiles": "C[N]C", "spin": "doublet", "⟨S²⟩_in_ωB97M-V": 0.754}], "run_times": ["search over shapes, conformers and spins, with the learned potential OrbMol-v2, 3 runs (9 to 22 atoms): 11 to 180 s each on 4 vCPUs (AMD EPYC).", "PBE0-D3(BJ) relaxations and vibrations, in the DFT code (22 atoms): 115 s on 8 vCPUs (AMD EPYC).", "single points in four functionals, with PBE0's charges and bond orders, in the DFT code (22 atoms): 87 s on 8 vCPUs (AMD EPYC).", "PBE0-D3(BJ) relaxations and vibrations, in the DFT code, 2 runs (9 to 13 atoms): 16 to 179 s each on 4 vCPUs (AMD EPYC).", "single points in four functionals, with PBE0's charges and bond orders, in the DFT code, 2 runs (9 to 13 atoms): 31 to 80 s each on 4 vCPUs (AMD EPYC).", "CCSD(T) in a triple-zeta basis, and MP2 in a quadruple-zeta one, in the DFT code (22 atoms): 272 s on 32 vCPUs (AMD EPYC).", "CCSD(T) in a triple-zeta basis, and MP2 in a quadruple-zeta one, in the DFT code (13 atoms): 116 s on 16 vCPUs (AMD EPYC).", "CCSD(T) in a triple-zeta basis, and MP2 in a quadruple-zeta one, in the DFT code (9 atoms): 28 s on 8 vCPUs (AMD EPYC).", "PBE0-D3(BJ) single points of the two unrelaxed fragments, in the DFT code (13 atoms): 10 s on 4 vCPUs (AMD EPYC)."]}